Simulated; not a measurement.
{"formula": "Sc4Ir2Pd", "space_group": "R-3m", "property": "orbital make-up of the electronic states", "method": {"name": "r²SCAN, with Löwdin's projections of the states", "program": "our DFT code", "known_error": "In our tests on 61 crystals, our DFT code and VASP agreed within 0.05 eV on a centre and 1 point on a share nine times in ten, but another choice of orbitals often changes a share by 10 to 60% of itself, and typically moves a centre by 0.1 eV, or by 0.3 for an early metal's d and 0.7 for a metal's p."}, "notes": ["Our DFT code projects the states on free atoms' orbitals, made orthogonal by Löwdin's method, and our own script averages over energy, so counts and shares are approximate.", "A shell's centre is the mean energy of the middle 80% of its filled states, over all its element's atoms, and its marks are the means around their 10% and 90% points. Its count includes its share of the bonds, so a formally empty shell has one too.", "Energies are from the Fermi level, and states are counted down to −12 eV, or −17 for Sc 3d. A shell may have gaps between its marks, so its centre is a mean and needn't be a level. Weight in a distant band can pull a mark far out, and the centre too.", "Densities of states are of both spins, and are converged to about 5%, except beside narrow peaks and in dips. Those at the Fermi level are averaged over about 0.1 eV, so beside a steep edge they take in its tail.", "The rest of the states lies in shells that aren't named, such as most elements' outer s, or in no orbital, as between the atoms. Most metals' empty p shells aren't projected on, so their neighbours' counts and shares take in part of that weight.", "The d shell of Sc is wide enough to take in part of the neighbours' states, so its weight in the filled states and at the Fermi level can be too high.", "These states are calculated without spin–orbit coupling, which would split Ir 5d."], "values": {"filled_shells": {"Sc 3d": {"electrons_per_atom": 1.8, "centre_eV": -2.31, "lower_mark_eV": -4.4, "upper_mark_eV": -0.3}, "Ir 5d": {"electrons_per_atom": 8.2, "centre_eV": -2.83, "lower_mark_eV": -4.0, "upper_mark_eV": -2.0}, "Pd 4d": {"electrons_per_atom": 9.3, "centre_eV": -3.74, "lower_mark_eV": -4.7, "upper_mark_eV": -2.2}}, "states_at_the_fermi_level_per_eV_per_atom": 0.51, "mean_states_per_eV_per_atom_in_ranges_from_the_fermi_level": {"−1.5 to 0 eV": 0.44, "−0.3 to 0 eV": 0.59, "0 to 0.3 eV": 0.47, "0 to 1.5 eV": 0.71}, "shares_at_the_fermi_level_percent": {"Sc 3d": 57, "Ir 5d": 6, "Pd 4d": 2, "the rest": 35}, "states_at_the_fermi_level_per_eV_per_atom_of_its_element": {"Sc 3d": 0.51, "Ir 5d": 0.12, "Pd 4d": 0.058}}, "structure": {"cell": {"a": 4.545, "c": 22.129}, "sites": [["Sc", "6c", 0, 0, 0.1283], ["Sc", "6c", 0, 0, 0.3796], ["Ir", "6c", 0, 0, 0.2515], ["Pd", "3a", 0, 0, 0]], "relaxed_in": "r²SCAN", "starting_structure": "a calculated one from the Alexandria database"}, "ground_state": {"method": "r²SCAN", "program": "our DFT code", "energy_above_hull_meV_per_atom": 0, "magnetic_order": "none"}, "notes_on_the_results": {"notes": ["Within 1.5 eV of the Fermi level the density of states, per eV and atom and averaged over about 0.1 eV, is highest (1.20) at +1.40 eV. Within 1.5 eV of the Fermi level it is lowest (0.22) at −0.65 eV."]}, "run_times": {"this_property": ["Our DFT code, r²SCAN single point with density of states (7 atoms, 9×9×9 k-mesh, 17×17×17 k-mesh for the density of states): 23 s on 16 vCPUs (AMD EPYC)."]}}